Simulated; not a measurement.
{"material": "Mo₀.₂₅W₀.₇₅S₂ on SiH", "family": "stacked monolayers of unlike semiconductors", "design": {"first": "SiH", "second": "Mo0.25W0.75S2"}, "what": "The band offsets of one monolayer on another. The barrier for an electron is the second sheet's conduction edge less the first's, and for a hole the first's valence edge less the second's. Where a sheet's two faces are of different elements, the one named last faces the other sheet. A polar sheet's free structure may be given either way up. No sheet's stability was tested. Structures are Cartesian, in Å.", "method": "Each free sheet is relaxed in r²SCAN+rVV10 within its structure type, after a rough relaxation in PBEsol. Its band edges against the vacuum are HSE06's, with r²SCAN's shift by spin–orbit coupling. A slightly strained common cell, relaxed in r²SCAN+rVV10, adds the dipole that joining makes. It stands for a twisted or incommensurate stack, on which the spacing and binding depend. The sheets' mixing of states and screening of each other are left out, as are excitons, and an alloy is one ordered cell. All is in VASP, without spin polarisation.", "check_against_measurements": {"summary": "No barrier for electrons was scored against a measurement in this family. Five between dichalcogenides of Mo, W or Pt were missed by 0.07 eV on average (Baranowski 2017, Li 2021, Catanzaro 2023, Zhao 2024, Zhang 2025). The one that was found for another sheet, from MoS₂ into BN, is converted from two measurements for holes that disagree (Xing 2020, Huberich 2026), and the calculation is 1.3 eV under their mean. The barrier for holes failed its check, mostly through doubtful measurements that it missed by up to 2.8 eV, as from WSe₂ into SnS₂ (Zribi 2019). It was 0.4 to 0.5 eV too small into BN from three dichalcogenides (Ulstrup 2019, Sushko 2020, Magorrian 2022), and 0.4 too large from MoSe₂ into PbI₂ (Xiao 2020). From WS₂ into GaS it is 0.97 eV, against 0.58 for stoichiometric GaS and 0.92 for a sulphur-poor film (Lu 2021). The least change below is a guess from those misses. No binding energy was checked.", "properties": {"barrier for electrons": {"bar": "unchecked", "least_change_taken_as_resolved": "0.6 eV"}}, "failed": {"barrier for holes": "an error in a change of 1.12 eV, against a bar of 0.35 and 1.07 for predicting no change, mostly through three doubtful measurements among nine"}}, "caution": "Some of these results are doubtful; see the notes after them.", "first": {"name": "SiH", "formula": "SiH", "structure_type": "a honeycomb capped on both sides", "edges_against_the_facing_vacuum_eV": {"r2SCAN": {"valence": -5.288, "conduction": -2.831}, "HSE06": {"valence": -5.566, "conduction": -2.642}, "HSE06_with_spin_orbit_shift": {"valence": -5.55, "conduction": -2.643}}, "edges_in_this_cell's_zone": ["Γ", "M"], "gap_eV": 2.907, "least_direct_gap_eV": 3.195, "vacuum_rise_from_far_to_facing_side_eV": -0.0, "before_relaxing": {"symbols": ["H", "Si", "Si", "H"], "cell": [[3.7074, 0.0, 0.0], [-1.8537, 3.210703, 0.0], [0.0, 0.0, 17.428893]], "positions": [[0.0, 0.0, 7.0], [0.0, 0.0, 8.42], [-0.0, 2.140468, 9.008893], [-0.0, 2.140468, 10.428893]]}, "relaxed": {"symbols": ["H", "Si", "Si", "H"], "cell": [[3.856507, 0.0, 0.0], [-1.928253, 3.339833, 0.0], [0.0, 0.0, 17.708693]], "positions": [[0.0, 0.0, 7.0], [0.0, 0.0, 8.491607], [0.0, 2.226555, 9.217086], [0.0, 2.226555, 10.708693]]}}, "second": {"name": "Mo0.25W0.75S2", "formula": "MoW3S8", "structure_type": "trigonal prisms, with the metals ordered in a 2×2 cell", "edges_against_the_facing_vacuum_eV": {"r2SCAN": {"valence": -5.96, "conduction": -4.065}, "HSE06": {"valence": -6.17, "conduction": -3.912}, "HSE06_with_spin_orbit_shift": {"valence": -5.996, "conduction": -3.948}}, "edges_in_this_cell's_zone": ["K", "K"], "gap_eV": 2.048, "least_direct_gap_eV": 2.048, "vacuum_rise_from_far_to_facing_side_eV": -0.0, "before_relaxing": {"symbols": ["S", "Mo", "S", "S", "W", "S", "S", "W", "S", "S", "W", "S"], "cell": [[6.3142, 0.0, 0.0], [-3.1571, 5.468258, 0.0], [0.0, 0.0, 17.153204]], "positions": [[-0.0, 1.822753, 7.0], [0.0, 0.0, 8.576602], [-0.0, 1.822753, 10.153204], [-1.57855, 4.556881, 7.0], [-1.57855, 2.734129, 8.576602], [-1.57855, 4.556881, 10.153204], [3.1571, 1.822753, 7.0], [3.1571, 0.0, 8.576602], [3.1571, 1.822753, 10.153204], [1.57855, 4.556881, 7.0], [1.57855, 2.734129, 8.576602], [1.57855, 4.556881, 10.153204]]}, "relaxed": {"symbols": ["S", "Mo", "S", "S", "W", "S", "S", "W", "S", "S", "W", "S"], "cell": [[6.348721, 0.0, 0.0], [-3.17436, 5.498154, 0.0], [0.0, 0.0, 17.122658]], "positions": [[-0.0, 1.835131, 7.0], [-0.0, 0.0, 8.561329], [-0.0, 1.835131, 10.122658], [-1.58509, 4.580588, 7.0], [-1.58176, 2.752206, 8.561329], [-1.58509, 4.580588, 10.122658], [3.17436, 1.832718, 7.002283], [-0.0, 5.491895, 8.561329], [3.17436, 1.832718, 10.120376], [1.58509, 4.580588, 7.0], [1.58176, 2.752206, 8.561329], [1.58509, 4.580588, 10.122658]]}}, "alignment": "type II, with electrons in Mo₀.₂₅W₀.₇₅S₂ and holes in SiH, 1.62 eV apart", "barriers_from_first_into_second_eV": {"electron": -1.283, "hole": 0.424}, "stack": {"principal_strains": [[-0.0004, -0.0004], [0.0004, 0.0004]], "spacing_A": 2.687, "rigid_binding_meV_per_A2": 9.95, "rise_of_second_sheet_by_the_dipole_eV": 0.022, "before_relaxing": {"symbols": ["H", "Si", "Si", "H", "H", "Si", "Si", "H", "H", "Si", "Si", "H", "H", "Si", "Si", "H", "H", "Si", "Si", "H", "H", "Si", "Si", "H", "H", "Si", "Si", "H", "H", "Si", "Si", "H", "H", "Si", "Si", "H", "H", "Si", "Si", "H", "H", "Si", "Si", "H", "H", "Si", "Si", "H", "H", "Si", "Si", "H", "H", "Si", "Si", "H", "H", "Si", "Si", "H", "H", "Si", "Si", "H", "H", "Si", "Si", "H", "H", "Si", "Si", "H", "H", "Si", "Si", "H", "S", "Mo", "S", "S", "W", "S", "S", "W", "S", "S", "W", "S", "S", "Mo", "S", "S", "W", "S", "S", "W", "S", "S", "W", "S", "S", "Mo", "S", "S", "W", "S", "S", "W", "S", "S", "W", "S", "S", "Mo", "S", "S", "W", "S", "S", "W", "S", "S", "W", "S", "S", "Mo", "S", "S", "W", "S", "S", "W", "S", "S", "W", "S", "S", "Mo", "S", "S", "W", "S", "S", "W", "S", "S", "W", "S", "S", "Mo", "S", "S", "W", "S", "S", "W", "S", "S", "W", "S"], "cell": [[16.803632, 0.0, 0.0], [8.401816, 14.552372, 0.0], [0.0, 0.0, 23.612351]], "positions": [[17.245833, 3.829572, 7.0], [17.245833, 3.829572, 8.491607], [15.034829, 4.084876, 9.217086], [15.034829, 4.084876, 10.708693], [13.708226, 2.297743, 7.0], [13.708226, 2.297743, 8.491607], [11.497222, 2.553047, 9.217086], [11.497222, 2.553047, 10.708693], [10.170619, 0.765914, 7.0], [10.170619, 0.765914, 8.491607], [7.959615, 1.021219, 9.217086], [7.959615, 1.021219, 10.708693], [21.22564, 9.190972, 7.0], [21.22564, 9.190972, 8.491607], [19.014636, 9.446276, 9.217086], [19.014636, 9.446276, 10.708693], [17.688033, 7.659143, 7.0], [17.688033, 7.659143, 8.491607], [15.47703, 7.914448, 9.217086], [15.47703, 7.914448, 10.708693], [14.150427, 6.127315, 7.0], [14.150427, 6.127315, 8.491607], [11.939423, 6.382619, 9.217086], [11.939423, 6.382619, 10.708693], [10.61282, 4.595486, 7.0], [10.61282, 4.595486, 8.491607], [8.401816, 4.85079, 9.217086], [8.401816, 4.85079, 10.708693], [7.075213, 3.063657, 7.0], [7.075213, 3.063657, 8.491607], [4.864209, 3.318962, 9.217086], [4.864209, 3.318962, 10.708693], [3.537607, 1.531829, 7.0], [3.537607, 1.531829, 8.491607], [1.326603, 1.787133, 9.217086], [1.326603, 1.787133, 10.708693], [0.0, 0.0, 7.0], [0.0, 0.0, 8.491607], [14.592628, 0.255304, 9.217086], [14.592628, 0.255304, 10.708693], [21.667841, 13.020544, 7.0], [21.667841, 13.020544, 8.491607], [19.456837, 13.275848, 9.217086], [19.456837, 13.275848, 10.708693], [18.130234, 11.488715, 7.0], [18.130234, 11.488715, 8.491607], [15.91923, 11.744019, 9.217086], [15.91923, 11.744019, 10.708693], [14.592628, 9.956886, 7.0], [14.592628, 9.956886, 8.491607], [12.381624, 10.212191, 9.217086], [12.381624, 10.212191, 10.708693], [11.055021, 8.425058, 7.0], [11.055021, 8.425058, 8.491607], [8.844017, 8.680362, 9.217086], [8.844017, 8.680362, 10.708693], [7.517414, 6.893229, 7.0], [7.517414, 6.893229, 8.491607], [5.30641, 7.148533, 9.217086], [5.30641, 7.148533, 10.708693], [3.979807, 5.3614, 7.0], [3.979807, 5.3614, 8.491607], [18.572435, 5.616705, 9.217086], [18.572435, 5.616705, 10.708693], [15.034828, 13.786458, 7.0], [15.034828, 13.786458, 8.491607], [12.823824, 14.041762, 9.217086], [12.823824, 14.041762, 10.708693], [11.497222, 12.254629, 7.0], [11.497222, 12.254629, 8.491607], [9.286218, 12.509934, 9.217086], [9.286218, 12.509934, 10.708693], [7.959615, 10.722801, 7.0], [7.959615, 10.722801, 8.491607], [22.552243, 10.978105, 9.217086], [22.552243, 10.978105, 10.708693], [20.11349, 8.829845, 16.612351], [20.71441, 10.564552, 15.051022], [20.11349, 8.829845, 13.489693], [3.909198, 5.715586, 16.612351], [21.308392, 7.445003, 15.051022], [3.909198, 5.715586, 13.489693], [17.113632, 9.871581, 16.610068], [18.916071, 5.373192, 15.051022], [17.113632, 9.871581, 13.491975], [17.716133, 6.753672, 16.612351], [18.31799, 8.480909, 15.051022], [17.716133, 6.753672, 13.489693], [14.112193, 10.908756, 16.612351], [14.713113, 12.643462, 15.051022], [14.112193, 10.908756, 13.489693], [14.711533, 7.794497, 16.612351], [15.307095, 9.523914, 15.051022], [14.711533, 7.794497, 13.489693], [11.112335, 11.950492, 16.610068], [12.914774, 7.452103, 15.051022], [11.112335, 11.950492, 13.491975], [11.714836, 8.832583, 16.612351], [12.316693, 10.559819, 15.051022], [11.714836, 8.832583, 13.489693], [15.312453, 4.672025, 16.612351], [15.913372, 6.406731, 15.051022], [15.312453, 4.672025, 13.489693], [15.911792, 1.557765, 16.612351], [16.507354, 3.287183, 15.051022], [15.911792, 1.557765, 13.489693], [12.312595, 5.713761, 16.610068], [14.115033, 1.215371, 15.051022], [12.312595, 5.713761, 13.491975], [12.915095, 2.595852, 16.612351], [13.516953, 4.323088, 15.051022], [12.915095, 2.595852, 13.489693], [9.311156, 6.750935, 16.612351], [9.912075, 8.485641, 15.051022], [9.311156, 6.750935, 13.489693], [9.910495, 3.636676, 16.612351], [10.506057, 5.366093, 15.051022], [9.910495, 3.636676, 13.489693], [6.311298, 7.792671, 16.610068], [8.113736, 3.294282, 15.051022], [6.311298, 7.792671, 13.491975], [6.913798, 4.674762, 16.612351], [7.515656, 6.401998, 15.051022], [6.913798, 4.674762, 13.489693], [10.511415, 0.514204, 16.612351], [11.112335, 2.24891, 15.051022], [10.511415, 0.514204, 13.489693], [19.51257, 11.952317, 16.612351], [20.108132, 13.681734, 15.051022], [19.51257, 11.952317, 13.489693], [7.511557, 1.55594, 16.610068], [17.715811, 11.609923, 15.051022], [7.511557, 1.55594, 13.491975], [16.515873, 12.990403, 16.612351], [17.117731, 14.71764, 15.051022], [16.515873, 12.990403, 13.489693], [4.510118, 2.593114, 16.612351], [5.111038, 4.327821, 15.051022], [4.510118, 2.593114, 13.489693], [13.511273, 14.031228, 16.612351], [5.705019, 1.208272, 15.051022], [13.511273, 14.031228, 13.489693], [18.313892, 3.63485, 16.610068], [11.714514, 13.688834, 15.051022], [18.313892, 3.63485, 13.491975], [2.112761, 0.516941, 16.612351], [2.714618, 2.244178, 15.051022], [2.112761, 0.516941, 13.489693], [8.110896, 12.987666, 16.612351], [0.31, 0.17, 15.051022], [8.110896, 12.987666, 13.489693], [8.710236, 9.873407, 16.612351], [9.305797, 11.602824, 15.051022], [8.710236, 9.873407, 13.489693], [21.91467, 14.029402, 16.610068], [6.913477, 9.531013, 15.051022], [21.91467, 14.029402, 13.491975], [22.517171, 10.911493, 16.612351], [23.119028, 12.638729, 15.051022], [22.517171, 10.911493, 13.489693]]}, "relaxed": {"symbols": ["H", "Si", "Si", "H", "H", "Si", "Si", "H", "H", "Si", "Si", "H", "H", "Si", "Si", "H", "H", "Si", "Si", "H", "H", "Si", "Si", "H", "H", "Si", "Si", "H", "H", "Si", "Si", "H", "H", "Si", "Si", "H", "H", "Si", "Si", "H", "H", "Si", "Si", "H", "H", "Si", "Si", "H", "H", "Si", "Si", "H", "H", "Si", "Si", "H", "H", "Si", "Si", "H", "H", "Si", "Si", "H", "H", "Si", "Si", "H", "H", "Si", "Si", "H", "H", "Si", "Si", "H", "S", "Mo", "S", "S", "W", "S", "S", "W", "S", "S", "W", "S", "S", "Mo", "S", "S", "W", "S", "S", "W", "S", "S", "W", "S", "S", "Mo", "S", "S", "W", "S", "S", "W", "S", "S", "W", "S", "S", "Mo", "S", "S", "W", "S", "S", "W", "S", "S", "W", "S", "S", "Mo", "S", "S", "W", "S", "S", "W", "S", "S", "W", "S", "S", "Mo", "S", "S", "W", "S", "S", "W", "S", "S", "W", "S", "S", "Mo", "S", "S", "W", "S", "S", "W", "S", "S", "W", "S"], "cell": [[16.803632, 0.0, 0.0], [8.401816, 14.552372, 0.0], [0.0, 0.0, 23.519103]], "positions": [[17.245891, 3.829579, 7.000169], [17.246121, 3.829713, 8.492397], [15.034495, 4.084294, 9.216399], [15.034081, 4.083447, 10.707496], [13.707939, 2.297522, 7.000091], [13.708329, 2.298199, 8.492299], [11.496275, 2.552271, 9.218035], [11.496387, 2.552814, 10.710305], [10.17081, 0.765892, 7.000006], [10.170443, 0.765418, 8.491962], [7.959807, 1.020434, 9.216487], [7.96067, 1.019898, 10.707542], [21.225434, 9.190823, 7.000148], [21.226196, 9.191002, 8.492359], [19.014158, 9.447036, 9.217458], [19.013766, 9.446746, 10.709575], [17.688331, 7.659013, 7.000126], [17.688493, 7.659002, 8.492275], [15.478593, 7.914152, 9.216294], [15.478643, 7.914661, 10.707744], [14.150405, 6.127316, 7.000185], [14.150094, 6.126897, 8.492474], [11.939229, 6.383056, 9.216633], [11.938669, 6.384073, 10.707775], [10.612805, 4.595482, 7.000201], [10.613202, 4.595832, 8.49252], [8.402145, 4.850816, 9.217583], [8.40237, 4.85089, 10.710144], [7.075455, 3.063642, 7.000206], [7.075259, 3.063093, 8.492527], [4.864323, 3.320651, 9.216704], [4.864945, 3.320524, 10.708044], [3.537488, 1.53207, 7.000181], [3.537968, 1.53154, 8.492521], [1.326047, 1.787781, 9.217726], [1.326216, 1.787552, 10.710057], [8.8e-05, -5.2e-05, 7.000293], [-2.3e-05, -3.7e-05, 8.492643], [14.592804, 0.255185, 9.217561], [14.593211, 0.255762, 10.709738], [21.667782, 13.020837, 7.00012], [21.667651, 13.020642, 8.492246], [19.457255, 13.276699, 9.21806], [19.456971, 13.276738, 10.71009], [18.130174, 11.488865, 7.000254], [18.130037, 11.489246, 8.492668], [15.918355, 11.74322, 9.217618], [15.918871, 11.74324, 10.709868], [14.592535, 9.95687, 7.00017], [14.592282, 9.956383, 8.492455], [12.381239, 10.212738, 9.218407], [12.381689, 10.212753, 10.710665], [11.055002, 8.42538, 7.000085], [11.055515, 8.42516, 8.492151], [8.844892, 8.679662, 9.217574], [8.844197, 8.67926, 10.7095], [7.517244, 6.893095, 7.000254], [7.51693, 6.89341, 8.492661], [5.305896, 7.148633, 9.217679], [5.305281, 7.148016, 10.709563], [3.979668, 5.361485, 7.0], [3.979475, 5.361695, 8.491946], [18.572857, 5.615981, 9.218305], [18.57301, 5.616089, 10.710473], [15.034685, 13.786274, 7.000192], [15.034567, 13.787017, 8.49247], [12.822931, 14.041308, 9.216572], [12.82214, 14.041808, 10.707671], [11.497156, 12.254449, 7.000032], [11.497163, 12.254349, 8.492008], [9.2873, 12.50968, 9.217468], [9.28707, 12.509406, 10.709663], [7.95988, 10.722682, 7.000127], [7.959085, 10.722677, 8.492396], [22.551989, 10.978194, 9.215439], [22.552389, 10.978326, 10.705855], [20.113997, 8.829984, 16.518054], [20.714266, 10.564219, 14.95811], [20.115516, 8.828449, 13.395975], [3.909715, 5.71559, 16.517931], [4.505329, 7.444474, 14.957213], [3.90913, 5.71517, 13.391825], [17.11434, 9.871612, 16.515585], [18.9163, 5.373325, 14.956094], [17.113617, 9.871775, 13.396493], [17.71647, 6.754003, 16.518087], [18.318072, 8.481015, 14.956473], [17.715225, 6.754605, 13.395486], [14.111478, 10.909484, 16.517941], [14.713832, 12.643316, 14.957402], [14.112602, 10.90885, 13.39338], [14.710537, 7.794783, 16.518583], [15.306933, 9.524123, 14.956634], [14.708526, 7.79397, 13.399435], [11.112255, 11.949739, 16.515374], [12.913781, 7.451921, 14.958249], [11.113235, 11.950519, 13.394986], [11.715311, 8.832839, 16.518183], [12.316641, 10.559524, 14.956058], [11.713945, 8.831173, 13.394179], [15.312659, 4.671274, 16.518614], [15.913174, 6.407197, 14.95859], [15.313621, 4.674199, 13.399777], [15.912181, 1.557739, 16.517946], [16.507478, 3.286927, 14.956747], [15.912032, 1.557492, 13.393699], [12.313098, 5.713783, 16.516412], [14.115195, 1.215019, 14.956384], [12.314128, 5.711831, 13.401444], [12.915696, 2.595636, 16.518102], [13.517958, 4.323, 14.958106], [12.91724, 2.595966, 13.395113], [9.311176, 6.750562, 16.517981], [9.91206, 8.485516, 14.95656], [9.310723, 6.750335, 13.39406], [9.909778, 3.637381, 16.518003], [10.506197, 5.365698, 14.956522], [9.911126, 3.637039, 13.393256], [6.310925, 7.792508, 16.516012], [8.113649, 3.295048, 14.957278], [6.312274, 7.793974, 13.398891], [6.913341, 4.673916, 16.51812], [7.515628, 6.401665, 14.956434], [6.912179, 4.674423, 13.39428], [10.510753, 0.514171, 16.517931], [11.112405, 2.249194, 14.95637], [10.510253, 0.515226, 13.393124], [19.512328, 11.951544, 16.518182], [20.107163, 13.681531, 14.956641], [19.512628, 11.950954, 13.394973], [7.51206, 1.556224, 16.516432], [17.715969, 11.610364, 14.956395], [7.510042, 1.557252, 13.402478], [16.516217, 12.990635, 16.518328], [8.715721, 0.165563, 14.957378], [16.516893, 12.99219, 13.394224], [4.510676, 2.593023, 16.518578], [5.110698, 4.327733, 14.956779], [4.509368, 2.591475, 13.399562], [13.51087, 14.031335, 16.518745], [5.704631, 1.208304, 14.959105], [13.513289, 14.030475, 13.400794], [18.313178, 3.63534, 16.515594], [11.714496, 13.688779, 14.956986], [18.314334, 3.635822, 13.395827], [2.112298, 0.516895, 16.518213], [2.714412, 2.243842, 14.956991], [2.112991, 0.516063, 13.394717], [8.111489, 12.988023, 16.518234], [0.309856, 0.169979, 14.956423], [8.109301, 12.988316, 13.394747], [8.711155, 9.873228, 16.518314], [9.305925, 11.603782, 14.956445], [8.710515, 9.876113, 13.396714], [21.914658, 14.029287, 16.515489], [6.91398, 9.531373, 14.958533], [21.912514, 14.027742, 13.398485], [22.516551, 10.912147, 16.519103], [23.119304, 12.638455, 14.958005], [22.517295, 10.911438, 13.402609]]}}, "notes_on_the_results": {"warnings": ["One barrier is too near zero for this method to settle the type of alignment."]}, "run_times": ["r²SCAN+rVV10 relaxation of a free sheet in VASP, on 8×8 k-points (4 atoms): 206 s on 16 vCPUs (AMD EPYC).", "r²SCAN and HSE06 bands of a free sheet in VASP, on 12×12 k-points (4 atoms): 108 s on 16 vCPUs (Intel Xeon).", "r²SCAN bands of a free sheet with spin–orbit coupling in VASP, on 24×24 k-points (4 atoms): 93 s on 16 vCPUs (AMD EPYC).", "r²SCAN+rVV10 relaxation of a free sheet in VASP, on 5×5 k-points (12 atoms): 1,694 s on 16 vCPUs (AMD EPYC).", "r²SCAN and HSE06 bands of a free sheet in VASP, on 6×6 k-points (12 atoms): 238 s on 60 vCPUs (Intel Xeon).", "r²SCAN bands of a free sheet with spin–orbit coupling in VASP, on 6×6 k-points (12 atoms): 165 s on 60 vCPUs (Intel Xeon).", "r²SCAN+rVV10 search for the stack's spacing in VASP, on 2×2 k-points (160 atoms): 7,077 s on 60 vCPUs (AMD EPYC).", "r²SCAN+rVV10 relaxation of the stack in VASP, on 2×2 k-points (160 atoms): 4,811 s on 60 vCPUs (AMD EPYC).", "r²SCAN+rVV10 energy and dipole of the stack in VASP, on 2×2 k-points (160 atoms): 1,696 s on 60 vCPUs (Intel Xeon).", "r²SCAN+rVV10 energy and dipole of the stack's lower sheet in VASP, on 2×2 k-points (76 atoms): 656 s on 60 vCPUs (AMD EPYC).", "r²SCAN+rVV10 energy and dipole of the stack's upper sheet in VASP, on 2×2 k-points (84 atoms): 1,819 s on 60 vCPUs (AMD EPYC)."]}